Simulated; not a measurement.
{"film": "amorphous In–Ga–Zn oxide (In:Ga:Zn = 2:1:1)", "atoms_in_a_cell": {"In": 36, "Ga": 18, "Zn": 18, "O": 99}, "method": "Plane-wave PAW calculations in our DFT code, on periodic amorphous cells of about 72 metal atoms, which a learned potential quenched and r²SCAN relaxed. The other methods are single points there, and the nuclei are at rest. DD-PBE0 has 1/ε∞ of exact exchange, and HISS is a double range-separated hybrid. DD-RSH-CAM has Thomas and Fermi's range here, counting the d shells, which isn't fitted to ε(q) as the published method's is. In the gaps that share is 0.267 and that range 1.28 Å⁻¹, while for ε∞ DD-PBE0's share is 1.11 over r²SCAN's ε∞ of the cell. The structures are from the one k-point (¼, ¼, ¼), and the levels and masses from a 2×2×2 mesh that includes Γ. Permittivities are by perturbation theory, with the field on a shifted 2×2×2 mesh. The middle of the smooth cutoff is at 540 eV, or 510 in the hybrids and 570 in TASK, and the ageing's trials were at 330.", "film's_making": "The film is modelled by 8 cubic, periodic and stoichiometric cells of 171 atoms, with no surface and no hydrogen of their own. A learned potential cooled each from a melt, at 10 K/ps from 1,900 to 700 K, at no pressure. r²SCAN relaxed the cells to zero pressure, though a cube keeps a shear stress of about 1 GPa, and aged them: it put a vacancy (neutral, and +2) or a proton at each O, or a hydride beside each metal atom, relaxed, undid that and relaxed again, and kept any form that was over 0.04 eV lower with no O–O or metal–metal bond. A wider search can still find lower ones. A sputtered or ALD film isn't made so, and its structure may differ.", "definitions": "The gap is from the highest filled level to the lowest empty one. The former is a localised tail state, so it isn't a Tauc gap. An edge's zero is the electrostatic potential within 0.5 Å of the O nuclei, less the free atom's, as a mean. It depends on the PAW datasets, so only changes between films in one method mean anything. Those aren't band offsets, since the zero moves with O's neighbours, as a core level does. The mass is the mean of three at the conduction band's minimum, with no carriers. The ions' part is harmonic and at fixed strain, and one soft mode can raise it greatly, so a film's is its cells' median. A metal atom is bonded to each O within 2.65 Å for In, 2.4 for Ga and 2.5 for Zn. The number of atoms that a state is spread over is the inverse of the sum of their shares' squares. Bragg strength is the mean of the three largest |⟨exp(ik·r)⟩|², and crystal-like atoms are counted by Steinhardt's q₆, each for the more ordered of the cations and the anions. A cell that passed 0.35 or 25% was dropped.", "known_errors": "In one cell of InGaZnO₄, Γ alone gave gaps within 0.05 eV (1.1%) of this mesh's in r²SCAN, TASK, HSE06, PBE0, DD-RSH-CAM and G₀W₀, and finer meshes raised r²SCAN's ε∞ by 0.4%. G₀W₀'s gap there, at Γ, was 21% wider from HSE06 than from r²SCAN. Before any ageing, eight cells of InGaZnO₄ that were three times as large had mean gaps at Γ 11 ± 4% narrower in r²SCAN and 7 ± 2% in HSE06 than eight of this size (with standard errors). So the gap isn't converged in size, probably since a larger cell holds a deeper tail state. In r²SCAN those cells were 1.3 ± 0.8% denser, and their mean bonds 0.1 to 0.2% longer. For ten cells drawn at random across the films, r²SCAN in VASP (at 600 eV, with its own PAW datasets) gave gaps at Γ 1.2 to 2.7% narrower than our DFT code's, and pressures of 0.8 to 1.1 GPa, which our DFT code's stiffnesses turn into 0.8 to 1.2% more volume. With harder datasets, at 750 eV and Γ alone, one of them had −0.6 GPa.", "lab_check": "Against measured films, r²SCAN's densities of InGaZnO₄, In₂O₃ and Ga₂O₃ were 2.3% off and the peaks of six bond lengths 0.9% (root mean squares), within our bars of 5 and 2%. Ten measured gaps, of eight compositions from In:Ga:Zn 1:0:1 to Ga₂O₃, were compared with the nearest of ours. On average HSE06's were 21% too narrow, which misses our bar of 15%, r²SCAN's 56%, TASK's 25% and those of G₀W₀ on r²SCAN 6%, while HISS's were 8% too wide, DD-PBE0's 9% and DD-RSH-CAM's 34%. A measured gap is an extrapolated onset, which leaves out the tail states that set these. HSE06's changes with composition were off by 18% of the measured changes (0.14 eV), within our bar of 50%. With no bar set, for InGaZnO₄ and Ga₂O₃ the root of DD-PBE0's ε∞ was 3 to 5% under the refractive index at 620 to 980 nm, and that ε∞ with the ions' part was 1 and 10% over the static permittivity. The masses and edges weren't checked.", "cell": 7, "structure_in_r²SCAN": {"cube's_side_Å": 13.1053, "positions_Å": ["In 10.691 7.626 2.502", "In 10.939 11.339 3.325", "In 8.019 6.308 0.830", "In 9.989 12.006 8.492", "In 3.297 8.985 2.886", "In 5.240 9.027 12.708", "In 2.583 9.181 7.489", "In 12.643 9.319 8.818", "In 11.534 6.835 6.279", "In 9.584 8.744 8.760", "In 6.596 8.787 2.804", "In 11.988 3.800 6.688", "In 2.801 11.032 0.431", "In 2.610 2.547 2.259", "In 5.569 12.900 11.867", "In 5.872 4.493 3.750", "In 7.218 10.863 10.178", "In 5.443 12.153 2.016", "In 11.498 1.242 11.726", "In 11.669 4.314 9.938", "In 11.504 8.020 12.101", "In 10.999 1.315 2.109", "In 1.050 6.869 1.284", "In 0.494 1.149 4.141", "In 2.834 12.848 6.705", "In 12.581 4.403 3.413", "In 3.276 2.894 11.745", "In 12.848 12.098 6.859", "In 8.565 13.095 0.631", "In 11.103 4.653 0.445", "In 8.661 6.507 4.854", "In 8.154 3.209 6.336", "In 5.714 2.389 1.075", "In 8.870 3.827 2.585", "In 0.453 11.937 10.691", "In 4.375 5.588 0.874", "Ga 4.633 1.183 4.172", "Ga 1.704 8.605 11.431", "Ga 0.376 9.367 5.339", "Ga 7.087 7.266 10.684", "Ga 8.935 5.638 8.441", "Ga 0.747 6.213 8.864", "Ga 4.086 6.392 10.770", "Ga 8.530 1.224 10.748", "Ga 5.162 7.529 5.345", "Ga 3.624 10.659 10.180", "Ga 3.081 3.958 8.683", "Ga 0.454 9.673 2.362", "Ga 1.849 6.459 6.202", "Ga 1.041 0.645 0.659", "Ga 9.010 9.827 0.918", "Ga 7.525 10.684 7.123", "Ga 0.755 1.669 9.058", "Ga 2.030 3.260 5.597", "Zn 4.739 10.854 5.367", "Zn 3.492 0.608 9.566", "Zn 8.537 4.356 11.521", "Zn 7.612 11.666 4.138", "Zn 11.815 11.568 0.447", "Zn 10.665 1.724 8.169", "Zn 5.766 5.677 7.874", "Zn 2.299 12.018 3.696", "Zn 5.465 8.479 8.516", "Zn 10.042 10.995 11.630", "Zn 10.370 9.560 5.727", "Zn 1.571 5.605 11.685", "Zn 6.666 3.260 9.118", "Zn 7.629 1.421 3.595", "Zn 6.307 0.255 7.932", "Zn 3.109 5.570 3.738", "Zn 4.910 2.541 6.890", "Zn 10.085 0.424 5.275", "O 11.238 8.594 7.395", "O 6.702 9.006 11.252", "O 5.808 7.342 7.026", "O 11.597 5.057 5.054", "O 10.922 3.453 2.346", "O 12.296 5.540 7.905", "O 8.966 4.366 0.431", "O 3.555 10.899 6.866", "O 6.294 0.090 3.684", "O 7.044 10.817 2.473", "O 11.488 3.446 11.849", "O 2.738 2.043 4.395", "O 9.421 11.789 4.664", "O 4.375 1.261 2.269", "O 12.078 11.394 8.788", "O 12.715 8.071 2.412", "O 5.462 2.626 5.005", "O 4.811 3.701 12.950", "O 8.330 7.218 9.297", "O 7.812 8.395 1.050", "O 6.488 0.500 0.573", "O 4.943 4.003 8.405", "O 1.857 9.313 1.212", "O 9.896 9.594 2.525", "O 6.225 5.789 1.904", "O 7.487 4.660 7.885", "O 12.403 2.760 8.632", "O 9.515 6.316 6.836", "O 3.912 4.208 2.554", "O 3.227 9.697 11.841", "O 9.226 6.065 2.738", "O 9.327 10.279 7.176", "O 4.790 9.111 4.352", "O 9.993 0.764 9.667", "O 1.122 0.353 7.833", "O 0.599 2.834 2.837", "O 9.499 1.212 12.323", "O 11.219 8.301 10.102", "O 8.429 11.168 12.875", "O 1.135 12.594 5.277", "O 10.994 0.112 6.992", "O 2.340 2.437 9.673", "O 2.667 7.010 2.607", "O 0.106 0.902 10.587", "O 4.433 0.626 7.835", "O 2.478 12.056 9.924", "O 7.906 4.531 4.647", "O 11.977 10.448 5.055", "O 6.895 3.071 2.588", "O 3.152 7.722 6.102", "O 0.443 7.682 12.484", "O 3.794 9.164 9.158", "O 4.923 8.709 1.567", "O 3.559 11.199 2.440", "O 1.325 12.217 12.759", "O 2.310 5.447 0.273", "O 4.416 1.282 11.121", "O 6.976 7.631 4.459", "O 4.748 6.954 12.385", "O 4.894 11.361 0.068", "O 4.713 5.814 4.813", "O 7.764 12.231 8.164", "O 12.368 1.084 0.548", "O 7.410 12.901 10.892", "O 6.835 2.059 7.554", "O 12.666 11.185 2.091", "O 7.660 2.830 10.663", "O 5.549 6.735 9.695", "O 3.912 12.690 4.854", "O 0.212 5.423 10.417", "O 10.535 6.771 0.347", "O 3.299 4.681 10.544", "O 2.167 2.075 0.222", "O 1.008 7.916 8.347", "O 11.637 12.104 11.733", "O 0.679 9.849 10.565", "O 11.612 0.463 3.917", "O 8.918 1.538 2.089", "O 5.228 11.507 10.307", "O 1.728 5.015 5.006", "O 0.359 7.511 5.604", "O 6.992 9.606 8.498", "O 12.659 5.443 1.640", "O 10.356 7.837 4.695", "O 2.953 2.916 7.088", "O 9.719 4.853 9.910", "O 10.678 9.707 12.983", "O 1.514 9.859 3.937", "O 2.400 7.125 10.619", "O 8.851 1.823 4.981", "O 10.340 12.391 1.540", "O 7.622 6.048 11.889", "O 9.310 10.564 9.937", "O 0.260 2.649 5.684", "O 10.063 3.263 7.258", "O 0.757 10.178 6.982", "O 6.622 10.942 5.631", "O 2.092 5.419 7.860", "O 1.559 0.328 2.421"], "greatest_shear_stress_from_being_held_cubic_GPa": 0.6}, "network_in_r²SCAN": {"percent_of_atoms_by_their_number_of_bonds": {"In": {"4": 8, "5": 47, "6": 44}, "Ga": {"4": 83, "5": 17}, "Zn": {"3": 6, "4": 78, "5": 17}, "O": {"3": 55, "4": 45}}, "bonds'_quartiles_Å": {"In–O": [2.102, 2.152, 2.202], "Ga–O": [1.834, 1.864, 1.896], "Zn–O": [1.912, 1.97, 2.046]}, "percent_of_linked_polyhedra_that_share": {"a corner": 80, "an edge": 20, "a face": 0}, "radius_of_a_cell's_widest_void_to_the_nuclei_Å": 2.4, "Bragg_strength": 0.14, "percent_of_crystal-like_atoms": 5, "mean_Bader_charges_e": {"In": 1.94, "Ga": 1.94, "Zn": 1.3, "O": -1.29}}, "edge_states_in_HSE06": {"highest_filled": {"atoms_that_it_is_spread_over": 24, "percent_on": {"In": 2, "Ga": 1, "Zn": 12, "O": 85}}, "lowest_empty": {"atoms_that_it_is_spread_over": 150, "percent_on": {"In": 31, "Ga": 8, "Zn": 9, "O": 51}}}, "warnings_on_these_values": ["permittivities: soft_polar_mode"], "values": {"gap, in eV": {"r²SCAN": 1.35, "TASK": 2.32, "HSE06": 2.47, "HISS": 3.39, "DD-PBE0": 3.33, "DD-RSH-CAM": 4.14, "G₀W₀ on r²SCAN": 2.79}, "valence edge against a reference at the O atoms, in eV": {"r²SCAN": -10.34, "TASK": -10.87, "HSE06": -11.18, "HISS": -12.21, "DD-PBE0": -11.72, "DD-RSH-CAM": -12.56}, "conduction edge against a reference at the O atoms, in eV": {"r²SCAN": -8.99, "TASK": -8.55, "HSE06": -8.72, "HISS": -8.82, "DD-PBE0": -8.39, "DD-RSH-CAM": -8.42}, "electron's effective mass, in m₀": {"r²SCAN": 0.223, "TASK": 0.279, "HSE06": 0.25}, "optical permittivity ε∞": {"r²SCAN": 4.13, "DD-PBE0": 3.71}, "ions' part of the static permittivity": {"r²SCAN": 9.9}, "density, in g/cm³": {"r²SCAN": 6.01}, "mean In–O bond, in Å": {"r²SCAN": 2.172}, "mean Ga–O bond, in Å": {"r²SCAN": 1.876}, "mean Zn–O bond, in Å": {"r²SCAN": 1.997}, "mean number of bonds of In": {"r²SCAN": 5.36}, "mean number of bonds of Ga": {"r²SCAN": 4.17}, "mean number of bonds of Zn": {"r²SCAN": 4.11}, "mean number of bonds of O": {"r²SCAN": 3.45}}, "ageing_in_r²SCAN": {"trials": 369, "of_which_lowered_the_cell": 0, "lower_forms_taken": 0, "each_cell's_fall_in_energy_eV": [0.0], "like_trials_afterwards_at_random_sites": 24, "falls_of_over_0.04_eV_in_those": []}, "note_on_the_runs": "A run of the ageing, or of its test, holds dozens to hundreds of relaxations, of which only the longest gives the steps and atoms below. A figure in a warning there is one run's.", "run_times": ["anneals by molecular dynamics, and relaxations with a learned potential, and not DFT, 7 runs (171 atoms): 123 to 1,201 s each on one shared H100.", "r²SCAN relaxation of the atoms and the volume, in our DFT code (171 atoms): 15 s on one H200.", "r²SCAN relaxations that age the cell, in our DFT code, 2 runs (172 atoms): 363 to 1,213 s each on one H200.", "permittivities by perturbation theory, in r²SCAN and then DD-PBE0, in our DFT code (171 atoms): 193 s on one H200.", "single points in r²SCAN, TASK, HSE06, HISS, DD-PBE0, DD-RSH-CAM, with the search for lower states, in our DFT code (171 atoms): 199 s on one H200.", "G₀W₀ on r²SCAN, in our DFT code (171 atoms): 39 s on one H200.", "effective masses by perturbation theory, in r²SCAN, TASK and HSE06, in our DFT code (171 atoms): 23 s on one H200.", "r²SCAN relaxations that test the cell's ageing, in our DFT code (170 atoms): 100 s on one H200."]}